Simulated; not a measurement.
{"formula": "Cu4AgAu5", "space_group": "P4/mmm", "property": "Bader charges", "method": {"name": "r²SCAN, with Bader's analysis of the density", "program": "our DFT code", "known_error": "In our tests on over 100 crystals, our DFT code's and VASP's mean charges of an element differed by 0.01 e in the median, and by about 0.3 e at most, in perchlorates, where our DFT code's match a calculation with all the electrons."}, "notes": ["Sites are numbered by element in the order of the structure's list, and are given only where an element's atoms differ by 0.05 e or more.", "A Bader charge is not an oxidation state: in a salt it's usually smaller, and in an alloy it also counts how the atoms share the space.", "Our own script averages the atoms' charges, and gives any maximum of the density on a bond between two like atoms of a non-metal or metalloid to those atoms.", "Electrons between the atoms, as in an electride, count as an atom's unless the density has a maximum there.", "The values leave out spin–orbit coupling."], "values": {"mean_charges_e": {"Cu": 0.37, "Ag": 0.2, "Au": -0.33}, "charges_of_unlike_sites_e": {"Au1": -0.36, "Au2": -0.29, "Au3": -0.36}, "mean_basin_volumes_Å3": {"Cu": 10.9, "Ag": 15.8, "Au": 18.3}}, "structure": {"cell": {"a": 2.879, "c": 18.207}, "sites": [["Cu", "2g", 0, 0, 0.211], ["Cu", "2g", 0, 0, 0.4037], ["Ag", "1a", 0, 0, 0], ["Au", "1d", 0.5, 0.5, 0.5], ["Au", "2h", 0.5, 0.5, 0.1153], ["Au", "2h", 0.5, 0.5, 0.3073]], "relaxed_in": "r²SCAN", "starting_structure": "a calculated one from the Alexandria database"}, "ground_state": {"method": "r²SCAN", "program": "our DFT code", "energy_above_hull_meV_per_atom": 0, "magnetic_order": "none"}, "run_times": {"this_property": ["Our DFT code, r²SCAN single point with Bader charges (10 atoms, 576 k-points): 32 s on 4 vCPUs (AMD EPYC)."]}}